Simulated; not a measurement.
{"formula": "Ba2ZnGe2O7", "space_group": "P-42_1m", "property": "point defect", "of": {"defect": "F on O's site", "site": ["O", "8f", 0.0798, 0.183, 0.8134]}, "method": {"name": "r²SCAN supercell at one k-point, searched from several starting structures in PBEsol, relaxed in VASP, given its energies by single points in our DFT code, corrected for its size, and set against HSE06's band edges", "program": "VASP 6.6.1 for the supercells' structures, with our DFT code for their energies, our DFT code for the band edges and the permittivity, and pydefect 0.10.1 for the correction", "known_error": "Twenty donors' levels were 0.15 eV from measured ones on average, but the seven deeper than 0.1 eV were 0.4 off and the worst 1.4; formation energies were 0.5 eV off for Schottky and Frenkel pairs, nearly all in halides, and a like calculation of neutral oxygen vacancies was 0.8 eV off. All those tests but the oxygen vacancies' had VASP's energies for the supercells, and not our DFT code's. The cells weren't relaxed again in our DFT code, which would usually change the energies only slightly. A capture's relaxation and emission peak are more sensitive to that."}, "notes": ["The remaining notes are on the crystal's structure and ground state.", "The gap in r²SCAN is typically 20 to 30% too narrow, by our tests."], "caution": "Some of these results are doubtful; see the notes after them.", "values": {"host_band_gap_eV": 5.04, "stable_charges": [1, -1], "transition_levels": [{"charges": "+1/-1", "above_valence_band_eV": 3.55, "below_conduction_band_eV": 1.49}], "formation_energy_with_fermi_level_at_valence_band_top_eV": {"+1": -2.13, "0": 1.79, "-1": 4.97}, "formation_energy_with_fermi_level_in_mid_gap_eV": 0.39, "growth_for_these_energies": {"favours_the_defect": "most", "chemical_potentials_from_elements_at_0_K_eV": {"F": -4.16, "O": -2.79}, "in_equilibrium_with": ["elemental Ge", "solid BaF₂ from the Materials Project", "solid BaGe₄O₉ from the Materials Project", "solid Zn₂GeO₄ from Alexandria"]}, "capture_of_a_carrier": {"charge_before": -1, "captures": "hole", "zero_phonon_line_eV": 3.18, "relaxation_energy_eV": 1.25, "mean_phonon_energy_meV": 47, "huang_rhys_factor": 26.7, "classical_barrier_to_nonradiative_capture_eV": 0.74, "emission_peak_if_radiative_eV": 1.93, "emission_width_at_300_K_eV": 0.67}}, "structure": {"cell": {"a": 8.364, "c": 5.574}, "sites": [["Ba", "4e", 0.1652, 0.6652, 0.4924], ["Zn", "2a", 0, 0, 0], ["Ge", "4e", 0.3587, 0.8587, 0.0387], ["O", "2c", 0, 0.5, 0.8421], ["O", "4e", 0.3614, 0.8614, 0.7295], ["O", "8f", 0.0798, 0.183, 0.8134]], "relaxed_in": "r²SCAN", "starting_structure": "a calculated one from the Materials Project"}, "ground_state": {"method": "r²SCAN", "program": "our DFT code", "energy_above_hull_meV_per_atom": 0, "magnetic_order": "none"}, "notes_on_the_results": {"notes": ["Charges from +1 to −1 were calculated, in a supercell of 48 atoms whose images lie 10.1 Å apart. There, at one mean-value k-point, away from Γ, VASP relaxed 14 defect structures with PBEsol, and then, with r²SCAN, the best at each charge that the defect held. A relaxation stops, often at its first step in the second functional, once it is predicted to gain under 4 meV more in the first or 8 meV in the second, and that gain is counted. One that runs out of steps may have up to 50 meV left. The size correction (after Kumagai and Oba) uses a static permittivity of 7.9 to 9.5 by axis. Of three sites it is on the one that is lowest at a charge of +1, by 0.04 and 0.73 eV in PBEsol. Its other charges were started only there, and on another site its levels may differ.", "Aligned by the mean electrostatic potential, HSE06's valence-band top lies 0.92 eV below r²SCAN's, and its conduction-band bottom 0.37 eV above r²SCAN's, whose gap is 3.75 eV with the supercell's settings. Unless it is said below, a deep level stays put while those edges move, so its depth changes by that edge's shift.", "The formation energies and levels are from single points in our DFT code with r²SCAN, at the same k-point, on the structures that VASP relaxed: the perfect cell's and the defect's at charges of +1, 0 and −1. The elements' energies are our DFT code's too, as the chemical potentials are. The structures, the spins, the orbitals that decide which states count and the relaxation that follows a capture are VASP's. So are r²SCAN's own gap and band edges above, and the energy by which the perfect crystal traps a carrier, which therefore compares only roughly with the energies here.", "The level (+1/−1) takes more than one electron at once (negative U), and there the charge 0 lies 0.37 eV higher.", "At a charge of +1, it has 1 Ge at 1.87 Å and 1 Zn at 2.25 Å, where O had 1 Ge at 1.76 Å and 1 Zn at 1.97 Å. At a charge of −1, it has 1 Zn at 2.07 Å and 2 Ba at 2.68 Å, where O had 1 Ge at 1.76 Å, 1 Zn at 1.97 Å and 1 Ba at 2.73 Å (of which 1 Ge is now 3.08 Å away), and lies 1.4 Å off the site.", "At a charge of −1 the defect can capture a hole from the valence-band top, which frees 3.18 eV. The atoms then move, by 4.6 amu^½ Å in mass-weighted distance, and give 1.25 eV to phonons, so the emission peaks at 1.93 eV. Of that relaxation, 0.40 eV is the correction for the cell's size, mostly for the ions' polarisation beyond it. The motion and its forces are only those within the cell. By the forces that set off that motion, the phonons' mean energy is 47 meV, and so the Huang–Rhys factor is 27. That makes the band 0.57 eV wide at half its height in the cold, and 0.67 eV at 300 K. The two states' parabolas cross 0.74 eV up, which is the classical barrier to capture without light. Any error in HSE06's gap passes into these energies. This capture is at the level (0/−1), 3.18 eV above the valence-band top and 1.86 eV below the conduction-band bottom. That isn't among the levels above, since the state at a charge of 0 misses being stable by 0.37 eV where it comes nearest. In that state, with one unpaired electron and 77% of the atoms' spin on one Ge and two O, it has 1 Zn at 2.03 Å, 1 Ge at 2.62 Å and 2 Ba at 2.69 to 2.73 Å, where O had 1 Ge at 1.76 Å, 1 Zn at 1.97 Å and 1 Ba at 2.73 Å, and lies 0.8 Å off the site. Stiff modes rule the phonons' mean energy, so the Huang–Rhys factor is a lower bound. The hole is taken from its band's edge, though by this method it first traps itself in this crystal, by 0.68 eV, which would lower the zero-phonon line by as much. In our tests in GaN, this method's emission peaks were 0.15 to 0.9 eV too low.", "F₂ and O₂ are taken as no richer than at 1000 K and 1 bar, and all else is at 0 K. With the Fermi level less than 2.13 eV above the valence-band top, or less than 0.07 eV below the conduction-band bottom, its energy is below zero, so it would form until it had pushed the Fermi level back.", "Only the nearest neighbours are listed, so longer bonds may be left out. HSE06 often makes so wide a gap too narrow, by a few tenths of an eV or, in the widest, by over 2 eV, so levels may lie further from one edge or both than is given, and one just inside the true gap may be missed. The edges' error also passes into the formation energies of charged states, and of those with a shallow or localised carrier."]}, "run_times": {"this_property": ["Our DFT code, r²SCAN single point, 5 runs: from 20 s (24 atoms, 24 k-points) to 59 s (48 atoms, 1 k-point, spin-polarised) on 4 vCPUs, summing to 2.8 min.", "Our DFT code, HSE06 single point (24 atoms, 16 k-points): 74 s on 16 vCPUs (AMD EPYC).", "Our DFT code, r²SCAN single point with band energies (24 atoms, 54 k-points, bands at 4 k-points): 30 s on 4 vCPUs (AMD EPYC).", "Our DFT code, r²SCAN DFPT Γ-point phonons, permittivity and Born charges with their ground state (24 atoms, 24 k-points, further k-points of its own for the field's response): 79 s on 16 vCPUs (AMD EPYC).", "pydefect, finite-size charge corrections, 14 runs: 2 to 3 s each on 4 vCPUs (AMD EPYC), summing to 37 s.", "Its runs, timed or not, include those on the perfect crystal, and any on an element, but not those behind its hull of competing phases."]}}